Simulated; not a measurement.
{"material": "amorphous Zr₃₁Cu₂₇Mo₂₆N₁₆", "nominal_atomic_percent": {"Cu": 27.0, "Mo": 26.0, "N": 16.0, "Zr": 31.0}, "how_its_cells_were_made": "The learned potential PET-MAD-S 1.6 cooled 6 melts of about 100 atoms (starting temperature 3200 to 3800 K) at 70 to 83 K/ps, with its pressure corrected to DFT's, to 45% of their starting temperature, and then to 300 K in a few ps. VASP, in r²SCAN at one k-point, without spin, then relaxed each glass's atoms and volume at 0 K. Springs keep nitrogen atoms from pairing while a cell is hot, so a real melt might lose that nitrogen as gas. So fast a quench leaves more disorder than a real glass has, and the composition may really crystallise or unmix.", "cell": "Number 1 of 6. One cell's values scatter about the glass's.", "atoms_in_the_cell": {"Cu": 26, "Mo": 25, "N": 16, "Zr": 30}, "structure": {"method": "A learned potential's quench, relaxed in r²SCAN by VASP.", "cubic_cell_side_angstrom": 11.381, "positions_angstrom": {"Cu": [[3.32, 0.89, 6.79], [0.08, 9.42, 9.97], [11.13, 6.22, 3.06], [10.95, 7.46, 5.21], [9.43, 5.8, 7.47], [4.67, 11.34, 8.72], [8.89, 6.71, 4.11], [5.96, 3.44, 3.37], [7.52, 0.96, 0.21], [5.98, 11.1, 4.12], [10.22, 7.73, 8.73], [0.24, 6.26, 7.09], [3.77, 6.33, 3.14], [4.36, 7.3, 0.86], [4.57, 1.8, 4.69], [7.38, 6.36, 8.31], [1.1, 11.32, 6.13], [5.37, 1.42, 10.46], [6.16, 5.97, 3.45], [5.59, 0.18, 6.5], [3.52, 5.2, 10.03], [7.21, 8.47, 4.09], [0.72, 1.56, 8.05], [10.68, 9.97, 5.26], [7.66, 1.36, 3.16], [9.61, 10.96, 10.89]], "Mo": [[1.75, 5.45, 4.72], [10.07, 8.91, 3.03], [3.29, 2.59, 8.76], [3.19, 3.37, 3.03], [0.22, 3.52, 3.4], [0.17, 0.39, 3.62], [10.44, 4.71, 5.37], [8.72, 8.18, 6.58], [5.17, 4.86, 1.25], [1.26, 2.15, 1.35], [11.31, 3.89, 8.0], [7.08, 2.13, 5.52], [2.46, 7.14, 6.61], [1.45, 3.33, 10.27], [2.29, 4.69, 7.63], [0.53, 0.62, 10.56], [5.19, 2.86, 7.02], [6.01, 6.48, 10.57], [0.43, 10.51, 1.46], [0.68, 8.83, 7.19], [3.73, 3.17, 0.23], [4.97, 7.24, 5.37], [7.32, 3.51, 0.59], [2.45, 9.11, 0.75], [4.21, 4.69, 5.14]], "N": [[6.77, 7.21, 6.56], [1.83, 7.5, 11.07], [8.15, 9.84, 7.86], [4.11, 10.48, 1.38], [1.58, 1.97, 3.52], [8.6, 1.12, 6.91], [4.22, 7.92, 7.31], [8.74, 5.02, 1.05], [3.33, 1.76, 1.62], [8.64, 3.59, 5.4], [5.93, 8.36, 9.75], [7.66, 10.48, 10.93], [8.11, 3.29, 9.8], [3.27, 9.63, 4.06], [8.99, 8.36, 1.01], [10.92, 4.33, 10.03]], "Zr": [[0.74, 6.23, 9.73], [3.49, 9.71, 6.09], [11.02, 7.81, 0.69], [1.85, 2.63, 5.6], [3.03, 0.39, 11.29], [8.12, 10.71, 5.59], [4.81, 8.98, 2.78], [1.58, 8.45, 3.59], [6.02, 3.79, 9.62], [8.62, 4.04, 3.14], [8.47, 3.21, 7.65], [7.45, 0.32, 8.7], [9.93, 2.28, 10.23], [5.53, 9.97, 11.09], [7.7, 6.79, 1.5], [9.88, 1.42, 1.8], [10.8, 4.48, 0.88], [5.38, 1.19, 1.89], [3.54, 8.0, 9.49], [10.09, 1.83, 5.47], [7.23, 5.28, 5.71], [2.88, 0.13, 3.15], [4.86, 5.79, 7.72], [2.18, 5.74, 1.18], [6.14, 8.93, 7.69], [10.21, 10.79, 7.95], [2.09, 10.68, 8.67], [8.88, 5.31, 10.15], [7.96, 10.06, 1.78], [8.21, 8.63, 10.12]]}}, "density": {"method": "The volume that VASP's r²SCAN gave after the learned potential's quench.", "known_error": "Against 31 measured amorphous metals it was 3% high on average, and its root-mean-square error in a change was 9%.", "g_per_cm3": 7.9}, "resistivity": {"method": "Calculated by the Kubo–Greenwood formula, in r²SCAN without spin, by our plane-wave PAW DFT code, at 500 eV on a shifted 3×3×3 mesh. The formula's delta function is broadened to a half-width of 0.1 eV at 1/e of its height. The conductivity is averaged over the axes. The structure is VASP's relaxed one, with no thermal motion, so the temperature enters only by the Fermi function. Spin–orbit coupling, localisation beyond the cell, and a real sample's impurities, voids and surfaces are left out.", "known_error": "It narrowly missed our bar on 93 measured amorphous metals with under 40% of Mn, Fe and Co. It was about 10% low on average, and the root-mean-square error of the logarithm was 26% (32% among films), against 53% for one constant. By a split made afterwards, the 71 that are based on transition metals give 21% against 28%, with 83% of clearly different pairs in the right order, where our bar is 85%. All ten that measure over 300 µΩ cm came out at 0.4 to 0.7 of that. Only one of the 93 held nitrogen, and none was a boride or phosphide of an early transition metal.", "cautions": ["Some of these results are doubtful; see the notes after them."], "at_300_k_microohm_cm": 202.0, "at_other_broadenings_microohm_cm": {"0.05 eV": 214.0, "0.2 eV": 186.0, "0.4 eV": 175.0}, "notes_on_the_results": {"cautions": ["In this cell, the program found no broadening at which the conductivity is level at 300 K.", "The ten checked alloys that were calculated at over 200 µΩ cm came out at 0.5 to 1.4 of their measured values, and mostly too low."]}}, "density_of_states": {"method": "Our sums over the same levels, in r²SCAN without spin, by our plane-wave PAW DFT code, each broadened by exp(−x²/s²) with s = 0.15 eV, and counting both spins.", "known_error": "It wasn't checked against measurements. A measured Sommerfeld coefficient is larger than the bare one, by the electrons' coupling to vibrations and spins.", "at_the_fermi_level_per_ev_and_atom": 0.59}, "run_times": ["r²SCAN ground state and Kubo–Greenwood sums in our DFT code (97 atoms): 225 s on 16 vCPUs (AMD EPYC)."]}